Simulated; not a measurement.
{"formula": "BaAg2O2", "space_group": "I4_1/amd", "property": "band gap under pressure", "method": {"name": "r²SCAN, from cells of slightly less and more volume with the shape and atoms relaxed, at 0 K", "program": "dft", "known_error": "In our tests of r²SCAN on nine mostly stiff crystals without moments, the gap's dE/d ln V was on average 1.0 eV from the measured one and its dE/dP 7 meV per GPa, though a soft crystal's error per GPa can be many times that."}, "notes": ["The remaining notes are on the crystal's structure and ground state.", "r²SCAN puts Cu's and Ag's filled d levels too high, so such a compound's gap is typically 0.8 to 1.5 eV too narrow, and can close."], "caution": "Some of these results are doubtful; see the notes after them.", "values": {"gap_slope_with_pressure_meV_per_GPa": 3.1, "gap_slope_with_log_volume_eV": -0.18, "least_direct_gap_slope_with_log_volume_eV": -0.18, "hydrostatic_bulk_modulus_GPa": 59.2}, "structure": {"origin_choice": 2, "cell": {"a": 5.856, "c": 10.813}, "sites": [["Ag", "8c", 0, 0, 0], ["Ba", "4b", 0, 0.25, 0.375], ["O", "8e", 0, 0.25, 0.1363]], "relaxed_in": "r²SCAN", "starting_structure": "a calculated one from the Materials Project"}, "ground_state": {"method": "r²SCAN", "program": "dft", "energy_above_hull_meV_per_atom": 17, "band_gap_eV": 2.17, "magnetic_order": "none"}, "notes_on_the_results": {"notes": ["With 2% less and more volume (steps of 0.02 in ln V), and the shape and atoms relaxed, the pressure changes by +1.25 and −1.12 GPa, which is a bulk modulus of 59.2 GPa. Each 1% of volume changes a by 0.53% and c by −0.05%.", "The r²SCAN gap changes by +2 meV when squeezed and by −5 meV when stretched, so dE/d ln V is −0.18 eV and dE/dP is 3.1 meV per GPa. The two sides differ, so that slope is rough.", "The gap stays direct, so the least direct gap has nearly the same slope.", "A slope of under 1 eV in the volume is within the method's error, so even its sign is unsure."]}, "run_times": {"this_property": ["r²SCAN relaxation in a fixed cell, 5 runs (10 atoms, 200 k-points): from 12 s (1 step) to 23 s (3 steps) on 4 vCPUs (AMD EPYC), summing to 86 s.", "r²SCAN single point with band energies, 3 runs (10 atoms, 75 k-points, bands at 37 k-points): 12 to 13 s each on 4 vCPUs (AMD EPYC), summing to 38 s.", "Together these used 8.3 vCPU-minutes."]}}